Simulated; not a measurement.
{"formula": "EuPtSn", "space_group": "Pnma", "property": "magnetic moments under pressure", "method": {"name": "r²SCAN, from cells of slightly less and more volume with the shape and atoms relaxed, at 0 K", "program": "dft", "known_error": "In our tests of r²SCAN on three strongly magnetic metals, the net moment's fall with pressure was within 12% of the measured one in two of them, but three times too small in YFe₂, and in 29 crystals whose d ln m/d ln V was 1 or more, another meta-GGA found no magnetic order in half, and typically differed by a factor of two in the rest."}, "notes": ["The values leave out spin–orbit coupling.", "The remaining notes are on the crystal's structure and ground state.", "r²SCAN puts Eu's filled 4f levels too high, which narrows the gap of a compound of divalent Eu or closes it, and its volume can be 5% too small.", "r²SCAN can choose the wrong magnetic order in a metal."], "caution": "The crystal's structure or ground state is in some doubt; see the notes after the results.", "values": {"log_moment_slope_with_log_volume": 0.04, "hydrostatic_bulk_modulus_GPa": 87.4}, "structure": {"cell": {"a": 7.507, "b": 4.686, "c": 7.962}, "sites": [["Eu", "4c", 0.019, 0.25, 0.1894], ["Pt", "4c", 0.2941, 0.25, 0.9014], ["Sn", "4c", 0.1695, 0.25, 0.5788]], "relaxed_in": "r²SCAN", "starting_structure": "a calculated one from the Materials Project"}, "ground_state": {"method": "r²SCAN", "program": "dft", "energy_above_hull_meV_per_atom": 0, "magnetic_order": "antiferromagnetic"}, "notes_on_the_results": {"notes": ["With 2% less and more volume (steps of 0.02 in ln V), and the shape and atoms relaxed, in the same magnetic order, the pressure changes by +1.84 and −1.66 GPa, which is a bulk modulus of 87.4 GPa. Each 1% of volume changes a by 0.47%, b by 0.30% and c by 0.23%.", "The integral of the spin density's size, which is 2.38 μB per atom, changes by −0.09% when squeezed and by +0.08% when stretched, so d ln m/d ln V is 0.04.", "The remaining notes are on the crystal's structure and ground state.", "Learned potentials relaxed some other structures of this formula and put them higher, and DFT didn't calculate them, so one may still be lower.", "Spin–orbit coupling takes the ground state's density of states at the Fermi level from 0.69 to 1.12 per eV per atom. So large a change may come from a sharp peak, and is then unreliable."]}, "run_times": {"this_property": ["r²SCAN relaxation in a fixed cell, 7 runs (24 atoms, 160 k-points, spin-polarised): from 2.5 min to 5.3 min (both of those: 3 steps) on 16 vCPUs (Intel Xeon), summing to 24 min."]}}